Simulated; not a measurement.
{"formula": "CsBe2ScF8", "space_group": "R-3", "property": "refractive index and optical absorption", "method": {"name": "r²SCAN by independent particles, moved to HSE06's gap, without excitons, local fields, phonons or spin–orbit coupling", "program": "dft", "known_error": "In our tests on 54 crystals with direct gaps over 1.2 eV, it missed the refractive index measured below the gap by 3% on average, while Abbe numbers were about a quarter too high, and absorption near the edge was often only half the measured."}, "notes": ["The onsets rest on HSE06's gap, which is too narrow in such halides, and leave out excitons, which lower a real edge and so take back part of that error. In our tests on five, that gap lay from 1.5 eV under the measured edge of absorption to 0.3 above it.", "Coordinates of k are in the reciprocal axes of the conventional cell.", "The remaining notes are on the crystal's structure and ground state.", "The gap of a halide in r²SCAN is typically 25 to 35% too narrow, by our tests."], "caution": "Some of these results are doubtful; see the notes after them.", "structure": {"cell": {"a": 5.025, "c": 25.48}, "sites": [["Cs", "3a", 0, 0, 0], ["Be", "6c", 0, 0, 0.2361], ["Sc", "3b", 0, 0, 0.5], ["F", "6c", 0, 0, 0.2943], ["F", "18f", 0.0214, 0.4028, 0.8797]], "relaxed_in": "r²SCAN", "starting_structure": "a calculated one from the Alexandria database"}, "values": {"refractive_index_at_long_wavelengths": 1.4, "electronic_permittivity": 1.95, "refractive_index_at_589_nm": 1.4, "refractive_index_at_589_nm_by_polarisation": {"across c": 1.4, "along c": 1.41}, "birefringence_at_long_wavelengths": 0.002, "birefringence_at_589_nm": 0.002, "abbe_number": 99, "onset_of_direct_absorption_at_1_per_μm_eV": 8.55, "onset_above_band_gap_eV": 0.01, "onset_of_direct_absorption_at_10_per_μm_eV": 9.57, "direct_absorption_at_589_nm_per_μm": 0, "efficiency_of_an_ideal_solar_cell_0.5_μm_thick_by_direct_absorption_percent": 0.0}, "ground_state": {"method": "r²SCAN", "program": "dft", "energy_above_hull_meV_per_atom": 9, "magnetic_order": "none"}, "notes_on_the_results": {"notes": ["Every transition is moved up by 1.82 eV, which makes the least direct gap 8.55 eV, as in HSE06. That is also its band gap.", "The transition across r²SCAN's least direct gap, at a point near k = (0.48, −0.26, 0.19), is weak: its Kane energy 2|p|²/m is 0.02 eV, as a mean over polarisations (0.04 across c and 0.00 along c). That is summed over the 2 transitions within about 0.03 eV of the lowest. No transition at that point up to 3.0 eV higher has a mean Kane energy of 1 eV.", "Up to 16 eV, the mean ε₂, smoothed by 0.1 eV, has 6 peaks, of which the lowest in energy and the most prominent are 1.3 at 10.0 eV, 1.9 at 11.9 eV, 2.1 at 13.9 eV and 1.7 at 15.7 eV.", "Spin–orbit coupling, which is left out, narrows the band gap by 0.06 eV, and may move the onsets by as much."]}, "run_times": {"this_property": ["HSE06 single point with band energies (12 atoms, 32 k-points, bands at 2 k-points): 15 s on 16 vCPUs (Intel Xeon).", "r²SCAN single point with independent-particle optics (12 atoms, 108 k-points, 90 bands, k·p interpolation between the k-points): 38 s on 4 vCPUs (Intel Xeon).", "r²SCAN single point with independent-particle optics (12 atoms, 108 k-points, 1 k-point for the optics, 34 empty bands): 12 s on 4 vCPUs (Intel Xeon).", "Together these used 7.3 vCPU-minutes."]}}